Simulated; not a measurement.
{"formula": "YMg2Zn9", "space_group": "R-3m", "property": "relaxed structure and formation energy", "method": {"name": "r²SCAN", "program": "dft", "known_error": "On alloys and other crystals with few anions or none in our tests, it missed measured formation enthalpies by 0.05 eV per atom and volumes by 1.5% on average. Its competing phases and elements may have used any of our builds. Put on one zero, their energies agreed within 0.13 meV per atom in nine of ten, but about one magnetic run in fifty ended in another state."}, "notes": ["A learned potential took the relaxation's first steps, and DFT finished it. No distortion of lower symmetry was looked for, except any that an order of spins or orbitals brings, so the crystal may be unstable against one.", "The hull is built from a list of measured and predicted phases of these elements, in the same method. Most of those were relaxed by a learned potential and then loosely by DFT, which in a few left the potential's cell as it was.", "In our tests the cohesive energies of 22 transition metals missed by 0.4 eV per atom on average, and a compound carries its elements' errors in proportion.", "The states at the Fermi level are averaged over about 0.1 eV.", "A label such as Zn1 counts that element's sites, in the structure's order.", "The formation energy is relative to hcp Y (ferromagnetic in r²SCAN, unlike the real metal; the moments lower that metal by about 40 meV per Y atom), hcp Mg and hcp Zn.", "Our list of phases has no other structure of this formula, so none was compared."], "values": {"formation_energy_eV_per_atom": -0.245, "energy_above_hull_meV_per_atom": 11, "cohesive_energy_eV_per_atom": 1.98, "band_gap_eV": 0.0, "states_at_fermi_level_per_eV_per_atom": 0.34, "unenhanced_sommerfeld_coefficient_mJ_per_K2_per_mol_of_atoms": 0.81, "density_g_per_cm3": 6.17, "volume_Å3_per_atom": 16.27, "magnetic_order": "none", "dimensions_of_bonding": 3, "is_polar": false, "nearest_neighbours_Å": {"Zn–Zn": 2.55, "Mg–Zn": 2.96, "Y–Zn": 3.01}, "neighbours": {"Y": "18 Zn (6 at 3.01 and 12 at 3.36 Å) and 2 Mg at 3.53 Å", "Mg": "12 Zn (6 at 2.96, 3 at 3.06 and 3 at 3.07 Å), 3 Mg at 3.26 Å and 1 Y at 3.53 Å", "Zn1": "6 Zn at 2.55 Å and 6 Mg at 3.07 Å [icosahedron]", "Zn2": "9 Zn (3 at 2.59, 3 at 2.61 and 3 at 3.01 Å) and 3 Y at 3.01 Å", "Zn3": "7 Zn at 2.55 to 2.64 Å, 3 Mg (2 at 2.96 and 1 at 3.06 Å) and 2 Y at 3.36 Å [icosahedron]"}, "lowest_mixture_of_other_formulas": [{"formula": "MgZn2", "space_group": "P6_3/mmc", "share_of_atoms": 0.365, "formation_energy_eV_per_atom": -0.165, "structure_is_from": "the Materials Project"}, {"formula": "Y3Zn22", "space_group": "I4_1/amd", "share_of_atoms": 0.321, "formation_energy_eV_per_atom": -0.3, "structure_is_by_analogy": true}, {"formula": "YMgZn5", "space_group": "Pnma", "share_of_atoms": 0.314, "formation_energy_eV_per_atom": -0.318, "structure_is_by_analogy": true}], "energy_above_that_mixture_meV_per_atom": 11}, "structure": {"cell": {"a": 5.207, "c": 24.955}, "sites": [["Y", "3a", 0, 0, 0], ["Mg", "6c", 0, 0, 0.1414], ["Zn", "3b", 0, 0, 0.5], ["Zn", "6c", 0, 0, 0.3333], ["Zn", "18h", 0.1645, 0.8355, 0.2485]], "relaxed_in": "r²SCAN", "before_relaxation": {"source": "a calculated one from the Alexandria database", "space_group": "R-3m", "cell": {"a": 5.287, "c": 25.16}, "sites": [["Y", "3a", 0, 0, 0], ["Mg", "6c", 0, 0, 0.1409], ["Zn", "3b", 0, 0, 0.5], ["Zn", "6c", 0, 0, 0.3335], ["Zn", "18h", 0.1641, 0.8359, 0.2483]]}}, "notes_on_the_results": {"notes": ["The relaxed crystal is itself among the listed phases, one from Alexandria.", "No lower state came from starting with parallel spins."]}, "run_times": {"relaxation_and_ground_state": ["The learned potential PET-MAD, first guess at the structure, which DFT may not use (12 atoms): 15 s on 4 vCPUs (AMD EPYC).", "r²SCAN single point, 5 runs (12 atoms): from 8 s (49 k-points, spin-polarised) to 20 s (500 k-points) on 4 vCPUs (AMD EPYC), summing to 71 s.", "r²SCAN relaxation, 2 runs (12 atoms): 9 s (500 k-points, 4 steps) and 10 s (196 k-points, 5 steps) on 16 vCPUs (AMD EPYC).", "r²SCAN single point with band energies (12 atoms, 256 k-points, bands at 150 k-points): 12 s on 16 vCPUs (AMD EPYC).", "Together these used 14 vCPU-minutes."]}}